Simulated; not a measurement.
{"property": "adsorption energy beyond DFT", "adsorbate": "TiCl4", "adsorbate_name": "titanium tetrachloride", "adsorbate_formula": "Cl4Ti", "surface": "Mo(110), with half a layer of O in threefold hollows (2×1)", "series": ["Adsorption of compounds of Ti on Mo(110), with half a layer of O in threefold hollows (2×1), changing the ligands", "Adsorption of the compounds MCl4 on Mo(110), with half a layer of O in threefold hollows (2×1), changing the central atom M", "Adsorption of TiCl4 on metals with adsorbed O, changing the metal, with its usual cover of O", "Adsorption of TiCl4 on the metals, nitrides and oxides that meet in selective deposition, changing the surface"], "definition": "The energy of the slab with one adsorbate, less those of the relaxed clean slab and the free adsorbate, so that a negative one means binding. It has no zero-point, thermal or spin–orbit term.", "slab": "The slab was cut from the bulk crystal, with 4 atomic layers. The lowest 2 are held at the bulk's places. Its cell has 64 Mo and 8 O, and one adsorbate on one side, which is 0.89 per nm².", "structures": "A value beyond DFT is from single points on r²SCAN+rVV10's lattice and structures, and not at its own minimum. The structure with the adsorbate is the lowest found in which it stays whole, from poses that learned potentials proposed. Its Ti is bonded to 2 O of the surface; 1 of its Cl is bonded to 3 Mo of the surface; 1 of its Cl is bonded to 1 Mo of the surface.", "methods": {"RPA": "Exact exchange and the RPA's correlation on PBEsol's orbitals, with PAW, cutoffs of 570 eV for the orbitals and 200 eV for the response, and the DFT code's own corrections for that cutoff and for the mesh. It takes the whole slab, without spin, in a cell 24 Å high, with a shifted 2×2 mesh, and the free adsorbate in a box. The slab has Fermi–Dirac smearing of 0.1 eV.", "the functionals": "Plane-wave PAW DFT, with a dipole correction and Gaussian smearing of 0.2 eV, extrapolated to none. r²SCAN+rVV10 relaxed the slabs at a cutoff of 570 eV with a Γ-centred 3×3 mesh. rev-vdW-DF2 and vdW-DF2 each relaxed the lowest structure and its references again, with no search of its own (so a looser form may be lower in it) and with the slab scaled to its own lattice, at 510 eV (570 for vdW-DF2). The free adsorbate is in a box, at Γ with 0.01 eV of smearing. The DFT code's cutoffs are the middle of a smooth edge, and its single points have its search for lower electronic states. The slab's runs have no spin, and that with the adsorbate was tested for a magnetic state."}, "known_errors": {"beyond DFT": "This sort of face and adsorbate is unchecked against measurements. Against 16 measured energies of NH₃ and small organic molecules on Cu, Ag, Au and Pt, RPA erred by 0.12 eV (18%) on average, and missed our marks for changes between like cases; r²SCAN+rVV10 erred by 0.22 eV (31%) in the same cases. In tests of convergence alone, a finer mesh or a higher response cutoff moved the RPA by 0.01 eV (1%) on average.", "the functionals": "This sort of face wasn't checked against measurements. On others r²SCAN+rVV10 mostly bound small adsorbates too strongly, with mean errors of 23% for atoms, radicals and CO on bare metals, 31% for other molecules there and 41% on bare conducting compounds. Against the RPA on its own structures, on Cu, Ru, Mo and TiN, r²SCAN+rVV10 bound molecules more strongly by 0.42 eV on average (44%, in 38 cases), and atoms and radicals by 0.45 eV (12%, in 17). rev-vdW-DF2 did so by 21% and 13%. In 70 random cases, two searches that were at least as thorough as this one differed by over 0.05 eV in five (by up to 1.2 eV, or about 50%), and in a sixth only one of them found a minimum with the molecule whole. So a lower structure is missed in a few per cent or more. In 25 cases, 1.3 to 2 times the area moved the energy by 0.02 eV on average (1%), and 0.19 at most. On ten metallic faces two more held layers moved CO's and O's energies by 0.06 eV on average (2%), and by 0.13 at most."}, "notes": ["The pattern of O is borrowed from W(110).", "In r²SCAN+rVV10 the search also met a lower product of a reaction, so the whole adsorbate is at best metastable."], "doubts": ["Some of these results are doubtful; see the notes after them."], "adsorption_energy_eV": {"RPA": -1.95, "r²SCAN+rVV10": -2.1, "rev-vdW-DF2": -1.75, "vdW-DF2": -1.15}, "agreement": "All the methods agree on the sign.", "structure": {"about": "In Å, from the slab's nearest atom, with z along the outward normal.", "cell_ang": [[10.891, 0.0, 0.0], [-3.63, 10.268, 0.0], [0.0, 0.0, 29.0]], "adsorbate": ["Ti -0.26 1.22 1.59", "Cl -1.23 2.62 3.00", "Cl -2.64 0.14 0.92", "Cl 0.21 -0.44 2.96", "Cl 1.92 2.06 1.27"], "nearest_atoms_of_the_slab": ["O 0.00 0.00 0.00", "O -0.88 2.45 0.03", "Mo -1.54 -0.95 -1.17", "Mo -2.51 1.67 -1.21", "Mo 3.00 1.65 -1.15", "Mo -4.17 -1.01 -1.21", "O 4.50 2.55 -0.05", "Mo 0.41 1.59 -1.31", "O -5.59 -0.06 -0.10", "Mo 2.10 4.28 -1.27", "Mo -5.07 1.58 -1.22", "O -4.68 -2.64 -0.07", "O 3.53 5.08 -0.08", "O 0.81 -2.62 -0.07"]}, "notes_on_the_results": {"doubts": ["It counts as whole, but has 1 Ti–Cl bond stretched by over 18%, and so has gone part of the way to a reaction."]}, "run_times": ["the RPA on PBEsol's orbitals, in the DFT code, 2 runs (72 to 77 atoms): 219 to 224 s each on one H200.", "the RPA on PBEsol's orbitals, for the free adsorbate, in the DFT code (5 atoms): 21 s on one H200."]}